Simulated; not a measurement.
{"formula": "Co5Al2GeB2", "space_group": "P4/mbm", "property": "orbital make-up of the electronic states", "method": {"name": "r²SCAN, with Löwdin's projections of the states", "program": "our DFT code", "known_error": "In our tests on 61 crystals, our DFT code and VASP agreed within 0.05 eV on a centre and 1 point on a share nine times in ten, but another choice of orbitals often changes a share by 10 to 60% of itself, and typically moves a centre by 0.1 eV, or by 0.3 for an early metal's d and 0.7 for a metal's p."}, "notes": ["Our DFT code projects the states on free atoms' orbitals, made orthogonal by Löwdin's method, and our own script averages over energy, so counts and shares are approximate.", "A shell's centre is the mean energy of the middle 80% of its filled states, over all its element's atoms, and its marks are the means around their 10% and 90% points. Its count includes its share of the bonds, so a formally empty shell has one too.", "Energies are from the Fermi level, and states are counted down to −12 eV, or −17 for Al 3p, Ge 4s, Ge 4p and B 2p. A shell may have gaps between its marks, so its centre is a mean and needn't be a level. Weight in a distant band can pull a mark far out, and the centre too.", "Densities of states are of both spins, and are converged to about 5%, except beside narrow peaks and in dips. Those at the Fermi level are averaged over about 0.1 eV, so beside a steep edge they take in its tail.", "The rest of the states lies in shells that aren't named, such as most elements' outer s, or in no orbital, as between the atoms. Most metals' empty p shells aren't projected on, so their neighbours' counts and shares take in part of that weight.", "The remaining notes are on the crystal's structure and ground state.", "r²SCAN puts the magnetic metals Cr, Fe and Co too low in energy beside many of their compounds, so one that has been made can seem unstable, most of all where that element is among its competing phases."], "caution": "The crystal's structure or ground state is in some doubt; see the notes after the results.", "structure": {"cell": {"a": 8.482, "c": 2.793}, "sites": [["Co", "2c", 0, 0.5, 0.5], ["Co", "8j", 0.0739, 0.2146, 0.5], ["Al", "4g", 0.1736, 0.6736, 0], ["Ge", "2a", 0, 0, 0], ["B", "4g", 0.3761, 0.8761, 0]], "relaxed_in": "r²SCAN", "starting_structure": "a calculated one from the Alexandria database"}, "values": {"filled_shells": {"Co 3d": {"electrons_per_atom": 8.0, "centre_eV": -2.34, "lower_mark_eV": -5.0, "upper_mark_eV": -0.9}, "Al 3p": {"electrons_per_atom": 2.2, "centre_eV": -5.17, "lower_mark_eV": -10.3, "upper_mark_eV": -1.7}, "Ge 4s": {"electrons_per_atom": 1.3, "centre_eV": -10.31, "lower_mark_eV": -12.9, "upper_mark_eV": -6.2}, "Ge 4p": {"electrons_per_atom": 3.0, "centre_eV": -5.01, "lower_mark_eV": -9.0, "upper_mark_eV": -2.0}, "B 2p": {"electrons_per_atom": 2.7, "centre_eV": -5.13, "lower_mark_eV": -8.3, "upper_mark_eV": -2.1}}, "states_at_the_fermi_level_per_eV_per_atom": 0.3, "mean_states_per_eV_per_atom_in_ranges_from_the_fermi_level": {"−1.5 to 0 eV": 0.89, "−0.3 to 0 eV": 0.33, "0 to 0.3 eV": 0.35, "0 to 1.5 eV": 0.41}, "shares_at_the_fermi_level_percent": {"Co 3d": 72, "Al 3p": 7, "B 2p": 7, "Ge 4p": 5, "Ge 4s": 1, "the rest": 8}, "states_at_the_fermi_level_per_eV_per_atom_of_its_element": {"Co 3d": 0.44, "Al 3p": 0.11, "Ge 4s": 0.02, "Ge 4p": 0.15, "B 2p": 0.11}}, "ground_state": {"method": "r²SCAN", "program": "our DFT code", "energy_above_hull_meV_per_atom": 35, "magnetic_order": "ferromagnetic", "kind_of_order_is_decided_in_this_method": false}, "notes_on_the_results": {"notes": ["Within 1.5 eV of the Fermi level the density of states, per eV and atom and averaged over about 0.1 eV, is highest (1.86) at the lower end of that range. Within 1.5 eV of the Fermi level it is lowest (0.29) at +1.30 eV.", "The remaining notes are on the crystal's structure and ground state.", "The magnetic order is undecided, since the lowest states are too close to rank with confidence. DFT often gives a metal weak moments that the real one lacks, so this one's may not be real."]}, "run_times": {"this_property": ["Our DFT code, r²SCAN single point with density of states (20 atoms, 325 k-points, 1,472-point k-mesh for the density of states, spin-polarised): 72 s on 16 vCPUs (AMD EPYC)."]}}